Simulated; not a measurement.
{"formula": "CeAgPa2O8", "space_group": "F222", "property": "electric field gradients and quadrupole couplings", "method": {"name": "r²SCAN", "program": "dft", "known_error": "In our tests on 74 crystals, none a known magnet or with a U, 83 quadrupole couplings lay typically 10% from the measured ones, but small ones can be far off, and in four salts with nearly degenerate d orbitals Fe's Mössbauer splittings were mostly 1.6 to 3 times too large."}, "notes": ["The gradients are for atoms at rest. Vzz is the tensor's principal value of largest size. A coupling is the size of eQVzz/h, for the isotope's tabulated quadrupole moment Q (Stone, IAEA, INDC(NDS)-0833, 2021). A site's number counts its element's sites in the structure's order.", "Spin–orbit coupling is left out, which can move the gradients at and beside Ce and Pa. In our tests it moved some heavy elements' by next to nothing, and Bi's in Bi₂Se₃ by over half.", "The gradients are those of the magnetic state, whose order, uneven filling of the orbitals or slight distortion can give a site a gradient or an asymmetry that the structure's symmetry forbids. Where it makes a site's atoms differ, the largest is given. An NQR line leaves out the hyperfine field of that order, which would split it.", "The remaining notes are on the crystal's structure and ground state.", "Few compounds of Pa have been made, so a missing competing phase is likelier than usual.", "r²SCAN can choose the wrong magnetic order, or give one to a crystal that really has none."], "caution": "Some of these results are doubtful; see the notes after them.", "structure": {"cell": {"a": 7.486, "b": 7.852, "c": 10.748}, "sites": [["Ag", "4a", 0, 0, 0], ["Ce", "4c", 0.25, 0.25, 0.25], ["Pa", "4b", 0, 0, 0.5], ["Pa", "4d", 0.25, 0.25, 0.75], ["O", "16k", 0.0029, 0.2129, 0.6321], ["O", "16k", 0.2328, 0.0065, 0.8737]], "relaxed_in": "r²SCAN", "starting_structure": "a calculated one from the Alexandria database"}, "values": {"sites": {"Ag": {"Vzz_1e21_V_per_m2": -9.48, "asymmetry": 0.81}, "Ce": {"Vzz_1e21_V_per_m2": null}, "Pa1": {"Vzz_1e21_V_per_m2": null}, "Pa2": {"Vzz_1e21_V_per_m2": null}, "O1": {"Vzz_1e21_V_per_m2": -0.66, "asymmetry": 0.52, "isotope": "17O", "quadrupole_coupling_size_MHz": 0.41, "highest_NQR_line_MHz": 0.117}, "O2": {"Vzz_1e21_V_per_m2": 3.44, "asymmetry": 0.08, "Vzz_axis": "towards a neighbouring Ag", "isotope": "17O", "quadrupole_coupling_size_MHz": 2.13, "highest_NQR_line_MHz": 0.638}}}, "ground_state": {"method": "r²SCAN", "program": "dft", "energy_above_hull_meV_per_atom": 19, "magnetic_order": "antiferromagnetic"}, "notes_on_the_results": {"notes": ["In 10²¹ V/m², Vzz comes out as −10.7 (asymmetry 0.20) at Ce, +37.7 (asymmetry 0.45) at Pa1 and −16.7 (asymmetry 0.34) at Pa2. That isn't given as a value, since the f shell may be partly filled, and this calculation can't be relied on for which of its orbitals are filled.", "By Löwdin's projections, O1's p orbital along the axis of Vzz holds 1.63 electrons, and the two across it 1.57 each on average; O2's p orbital along the axis of Vzz holds 1.58 electrons, and the two across it 1.63 each on average. These counts move charge from anions to cations, so they compare only between sites with like neighbours, and to about 0.03 electron. In our tests an imbalance of under 0.2 electron followed the gradient poorly.", "Where the asymmetry is near 1, Vzz's sign and axis say little.", "The remaining notes are on the crystal's structure and ground state.", "The crystal's relaxation began in space group I-4m2 with 12 atoms in the primitive cell, and didn't keep that symmetry.", "Without a U, the gap in r²SCAN of a compound with moments on an open d shell can be several times too narrow."]}, "run_times": {"this_property": ["r²SCAN single point with electric field gradients (24 atoms, 126 k-points, spin-polarised): 84 s on 16 vCPUs (AMD EPYC).", "r²SCAN single point (24 atoms, 126 k-points, spin-polarised): 6.0 min on 16 vCPUs (Intel Xeon).", "Together these used 2.0 vCPU-hours."]}}